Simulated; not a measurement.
{"formula": "LiNiPO4", "space_group": "Pnma", "property": "the electronic and static permittivities, Born charges and optical vibrations at Γ", "method": {"name": "the dielectric response, starting from the crystal as relaxed in r²SCAN0", "program": "our DFT code", "run_in": "r²SCAN, with HSE06's ε∞", "as_run": ["A magnet's response isn't set up here in r²SCAN0, so the crystal was relaxed again in r²SCAN. Its cell is then 1.1% larger, and its gap on the k-mesh is 2.96 eV."], "in_general": "Perturbation theory gives the electronic permittivity and, except in most magnets, the Born charges. Where it can't take the ground state's functional, another stands in. Harmonic vibrations give the ions' part. Against measurements, r²SCAN's electronic permittivity was typically 5% off (HSE06's 2%), at worst 31% high or 66% low, and the top frequency 3%. Across 120 crystals, r²SCAN's static permittivity was typically 4% off below 20, and 21% above. Our DFT code gives the electrons' response and force constants. A repeat uses VASP. Our own scripts take slopes where runs give only forces or Berry phases, impose symmetry and sum rules, find the modes, and apply Gonze and Lee's formulas.", "caveats": ["Our DFT code calculated the vibrations at Γ and the Born charges in r²SCAN, from the forces and the Berry phases with atoms moved, for the relaxed crystal, in its magnetic order. Perturbation theory here doesn't take that functional with spin, so the electronic permittivity is HSE06's, on the same structure. In our tests HSE06's electronic permittivity was 5% below the measured one in MnO, and 7 to 25% below PBEsol+U's in four oxides."]}, "notes": ["A magnet's response isn't set up here in r²SCAN0, so the crystal was relaxed again in r²SCAN. Its cell is then 1.1% larger, and its gap on the k-mesh is 2.96 eV.", "Our DFT code calculated the vibrations at Γ and the Born charges in r²SCAN, from the forces and the Berry phases with atoms moved, for the relaxed crystal, in its magnetic order. Perturbation theory here doesn't take that functional with spin, so the electronic permittivity is HSE06's, on the same structure. In our tests HSE06's electronic permittivity was 5% below the measured one in MnO, and 7 to 25% below PBEsol+U's in four oxides."], "structure": {"cell": {"a": 9.98, "b": 5.818, "c": 4.647}, "sites": [["Li", "4a", 0, 0, 0], ["Ni", "4c", 0.2252, 0.25, 0.483], ["P", "4c", 0.4064, 0.25, 0.9167], ["O", "4c", 0.0493, 0.25, 0.7024], ["O", "4c", 0.4013, 0.25, 0.2418], ["O", "8d", 0.165, 0.5419, 0.2765]], "relaxed_in": "r²SCAN0", "starting_structure": "a measured one from the Crystallography Open Database"}, "values": {"electronic_permittivity": "2.99 (in HSE06, on the structure from r²SCAN)", "static_permittivity": 7.2, "refractive_index": "1.729 (in HSE06, on the structure from r²SCAN)", "birefringence": "0.022 (in HSE06, on the structure from r²SCAN)", "lowest_optical_vibration_at_Γ_in_cm⁻¹": "114 (in r²SCAN)", "highest_vibration_at_Γ_without_the_longitudinal_shift_in_cm⁻¹": "1134 (in r²SCAN)", "highest_vibration_at_Γ_with_the_longitudinal_shift_in_cm⁻¹": 1178}, "notes_on_the_results": {"notes": ["Electronic permittivity ε∞, with the ions held: 3.02 along a, 2.95 along b and 3.00 along c, with a mean of 2.99. Well below the gap and above the vibrations, the mean gives a refractive index of 1.729, and the birefringence is 0.022.", "Born charges in e, as means over directions: Li +1.12 (principal values +0.84, +1.17 and +1.33), Ni +2.17, P +3.48, O1 −1.70 (principal values −2.56, −1.33 and −1.21), O2 −1.66 (principal values −2.51, −1.33 and −1.14), O3 −1.70 (principal values −2.29, −1.71 and −1.11).", "Static permittivity, with the ions free and the cell held: 7.46 along a, 7.08 along b and 6.96 along c, with a mean of 7.17. Of the 4.18 that the ions add to the mean, 0.82 comes from the vibration at 270 cm⁻¹ (kinetic energy 55% Li, 19% O and 15% Ni), 0.65 from that at 228 cm⁻¹ (49% Li, 24% O and 18% Ni) and 0.52 from that at 369 cm⁻¹ (50% Li, 38% O and 11% Ni). The polar vibrations' mean frequency, weighted by what each adds and taken over inverse squares, is 323 cm⁻¹. That leaves out those under 226 cm⁻¹, which together add only 0.08.", "Optical vibrations at Γ, without the longitudinal shift, run from 114 to 1134 cm⁻¹, and number 81. The lowest one's kinetic energy is 53% Ni, 35% O and 12% P, and the highest one's 56% O and 42% P. With the field that a long polar wave brings, the highest frequency in any direction is 1178 cm⁻¹.", "For comparison, the crystal was relaxed again and calculated wholly in PBEsol, with a U of 6.2 eV on Ni. Its volume there is 0.8% larger. That gives a mean electronic permittivity of 3.25 and a static one of 7.65, with the lowest vibration at 110 cm⁻¹."]}, "run_times": {"this_calculation": ["Our DFT code, r²SCAN single point (28 atoms, 36 k-points, spin-polarised): 25 s on 4 vCPUs (AMD EPYC).", "Our DFT code, r²SCAN single point (28 atoms, 144 k-points, spin-polarised): 19 s on 16 vCPUs (AMD EPYC).", "Our DFT code, r²SCAN relaxation (28 atoms, 36 k-points, spin-polarised, 6 steps): 20 s on 16 vCPUs (Intel Xeon).", "Our DFT code, r²SCAN single point with band energies, 2 runs (28 atoms, 144 k-points, spin-polarised): 36 s (bands at 19 k-points) and 48 s (bands at 72 k-points) on 16 vCPUs (Intel Xeon).", "Our DFT code, r²SCAN finite-difference Γ-point phonons with their ground state (28 atoms, 36 k-points, spin-polarised): 23 min on 16 vCPUs (AMD EPYC).", "Our DFT code, r²SCAN single point with Berry-phase polarisation, 26 runs (28 atoms, 60 k-points, spin-polarised): 48 s to 2.8 min each on 16 vCPUs, summing to 41 min.", "Our DFT code, HSE06 single point (28 atoms, 12 k-points, spin-polarised): 75 s on 16 vCPUs (AMD EPYC).", "Our DFT code, HSE06 DFPT permittivity and Born charges with their ground state (28 atoms, 12 k-points, spin-polarised): 12 min on 16 vCPUs (Intel Xeon).", "Our DFT code, PBEsol+U single point (28 atoms, 36 k-points, spin-polarised): 18 s on 4 vCPUs (AMD EPYC).", "Our DFT code, PBEsol+U single point (28 atoms, 144 k-points, spin-polarised): 42 s on 16 vCPUs (Intel Xeon).", "Our DFT code, PBEsol+U relaxation (28 atoms, 36 k-points, spin-polarised, 6 steps): 13 s on 16 vCPUs (AMD EPYC).", "Our DFT code, PBEsol+U single point with band energies, 2 runs (28 atoms, 144 k-points, spin-polarised): 27 s (bands at 72 k-points) and 34 s (bands at 25 k-points) on 16 vCPUs.", "Our DFT code, PBEsol+U DFPT Γ-point phonons, permittivity and Born charges with their ground state (28 atoms, 36 k-points, spin-polarised): 18 min on 16 vCPUs (AMD EPYC).", "Together these used 27 vCPU-hours."]}}